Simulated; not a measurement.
{"formula": "C10H16ClCuN4S2", "space_group": "C2/c", "property": "orbital make-up of the electronic states", "method": {"name": "r²SCAN+rVV10, with Löwdin's projections of the states", "program": "our DFT code", "known_error": "In our tests on 61 crystals, our DFT code and VASP agreed within 0.05 eV on a centre and 1 point on a share nine times in ten, but another choice of orbitals often changes a share by 10 to 60% of itself, and typically moves a centre by 0.1 eV, or by 0.3 for an early metal's d and 0.7 for a metal's p."}, "notes": ["Our DFT code projects the states on free atoms' orbitals, made orthogonal by Löwdin's method, and our own script averages over energy, so counts and shares are approximate.", "A shell's centre is the mean energy of the middle 80% of its filled states, over all its element's atoms, and its marks are the means around their 10% and 90% points. Its count includes its share of the bonds, so a formally empty shell has one too.", "Energies are from the valence-band top, and states are counted down to −12 eV. A shell may have gaps between its marks, so its centre is a mean and needn't be a level. Weight in a distant band can pull a mark far out, and the centre too.", "The shares of the highest filled and the lowest empty state are means over any states that are degenerate with them. Those within 0.3 eV can differ, since a flatter band nearby can outweigh that state.", "The rest of the states lies in shells that aren't named, such as most elements' outer s, or in no orbital, as between the atoms. Most metals' empty p shells aren't projected on, so their neighbours' counts and shares take in part of that weight.", "The remaining notes are on the crystal's structure and ground state.", "r²SCAN binds monovalent Cu in halides too weakly against divalent Cu and the metal, by 0.3 to 0.5 eV for each Cu atom in our tests against measurement. So it makes the real CuCl, CuBr and CuI unstable, and halides with less Cu too stable.", "r²SCAN+rVV10 puts Cu's and Ag's filled d levels too high, so such a compound's gap is typically 0.6 to 1.1 eV too narrow, and can close."], "caution": "Some of these results are doubtful; see the notes after them.", "structure": {"cell": {"a": 10.024, "b": 9.302, "c": 15.852, "beta": 104.31}, "sites": [["N", "8f", 0.0582, 0.1854, 0.4944], ["N", "8f", 0.2187, 0.1279, 0.6083], ["H", "8f", 0.0374, 0.3689, 0.0709], ["H", "8f", 0.0824, 0.2004, 0.1248], ["H", "8f", 0.1175, 0.0462, 0.4018], ["H", "8f", 0.1107, 0.4493, 0.3025], ["H", "8f", 0.1479, 0.248, 0.0339], ["H", "8f", 0.1506, 0.2647, 0.2876], ["H", "8f", 0.1759, 0.4723, 0.9511], ["H", "8f", 0.2484, 0.0941, 0.7421], ["Cu", "4e", 0, 0.7768, 0.25], ["C", "8f", 0.0595, 0.2556, 0.0622], ["C", "8f", 0.1072, 0.2134, 0.5805], ["C", "8f", 0.1396, 0.0834, 0.4684], ["C", "8f", 0.1929, 0.3722, 0.3041], ["C", "8f", 0.2398, 0.0475, 0.5397], ["S", "8f", 0.0459, 0.3384, 0.6401], ["Cl", "4e", 0, 0.0183, 0.25]], "relaxed_in": "r²SCAN+rVV10", "starting_structure": "a measured one from the Crystallography Open Database"}, "values": {"filled_shells": {"N 2p": {"electrons_per_atom": 3.0, "centre_eV": -6.88, "lower_mark_eV": -11.3, "upper_mark_eV": -2.6}, "H 1s": {"electrons_per_atom": 0.6, "centre_eV": -6.73, "lower_mark_eV": -10.0, "upper_mark_eV": -4.6}, "Cu 3d": {"electrons_per_atom": 9.8, "centre_eV": -0.9, "lower_mark_eV": -2.7, "upper_mark_eV": -0.1}, "C 2p": {"electrons_per_atom": 2.8, "centre_eV": -6.42, "lower_mark_eV": -10.0, "upper_mark_eV": -2.5}, "S 3p": {"electrons_per_atom": 4.5, "centre_eV": -2.87, "lower_mark_eV": -6.3, "upper_mark_eV": -0.3}, "Cl 3p": {"electrons_per_atom": 5.7, "centre_eV": -2.64, "lower_mark_eV": -3.8, "upper_mark_eV": -1.0}}, "shares_within_0.3_eV_of_the_valence_band_top_percent": {"Cu 3d": 54, "S 3p": 22, "Cl 3p": 8, "C 2p": 7, "N 2p": 5, "H 1s": 1, "the rest": 4}, "shares_within_0.3_eV_of_the_conduction_band_bottom_percent": {"C 2p": 44, "N 2p": 28, "S 3p": 6, "H 1s": 6, "Cu 3d": 1, "the rest": 15}, "shares_of_the_highest_filled_state_percent": {"Cu 3d": 52, "S 3p": 20, "Cl 3p": 9, "C 2p": 9, "N 2p": 6, "H 1s": 1, "the rest": 4}, "shares_of_the_lowest_empty_state_percent": {"C 2p": 43, "N 2p": 27, "H 1s": 6, "S 3p": 5, "the rest": 18}}, "ground_state": {"method": "r²SCAN+rVV10", "program": "our DFT code", "energy_above_hull_meV_per_atom": 186, "magnetic_order": "none"}, "notes_on_the_results": {"notes": ["What a shell has below the lowest energy that is counted, as in the 2s bands of N, O and F, is left out, so its count can be short. That limit may run through a band here, so the marks and centres of N 2p may depend on it."]}, "run_times": {"this_property": ["Our DFT code, r²SCAN+rVV10 single point with density of states (68 atoms, 48 k-points, 324-point k-mesh for the density of states): 1.9 min on 16 vCPUs (Intel Xeon)."]}}